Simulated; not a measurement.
{"formula": "Ti3MnAl2", "space_group": "Cmmm", "property": "magnetic ground state among collinear orders", "method": {"name": "r²SCAN", "program": "dft", "known_error": "On metals of V to Ni other than oxides and halides in our tests, it told rightly whether a magnet has a net moment or is an antiferromagnet in 82 of 96, made strong magnets' net moments 14% too large on average, and gave moments to 13 of 22 that have no magnetic order. Its competing phases and elements may have used any of our builds. Put on one zero, their energies agreed within 0.13 meV per atom in nine of ten, but about one magnetic run in fifty ended in another state."}, "notes": ["The moments are spins alone, and a site's is that within a sphere whose radius is about 0.4 of its atom's shortest bond.", "A label such as Ti1 counts that element's sites, in the structure's order.", "The polarisation is averaged over about 0.1 eV.", "Moments that are too large can reverse the polarisation's sign, as they do in iron.", "In our tests r²SCAN made most magnetic metals' net moments too large, a few by over half. A weak moment can be several times too large, and even a large one may not be real."], "caution": "Some of these results are doubtful; see the notes after them.", "values": {"magnetic_order": "ferrimagnetic", "kind_of_order_is_decided_in_this_method": true, "net_moment_μB_per_formula_unit": 1.01, "magnetisation_T": 0.13, "site_moments_μB": {"Ti1": 0.4, "Ti2": 0.41, "Mn": -0.67}, "spin_polarisation_at_fermi_level_percent": 47, "list_of_orders": [{"order": "the ground state's order (spins opposed in all of the Mn–Ti2 pairs at 2.59 Å)", "energy_meV_per_magnetic_atom": 0}, {"order": "no moments", "energy_meV_per_magnetic_atom": 8.4}]}, "structure": {"cell": {"a": 4.423, "b": 13.212, "c": 6.165}, "sites": [["Ti", "4k", 0, 0, 0.2409], ["Ti", "8n", 0, 0.3268, 0.2309], ["Mn", "4i", 0, 0.1633, 0], ["Al", "2b", 0.5, 0, 0], ["Al", "2c", 0.5, 0, 0.5], ["Al", "4j", 0, 0.1644, 0.5]], "relaxed_in": "r²SCAN", "starting_structure": "a calculated one from the Alexandria database"}, "ground_state": {"method": "r²SCAN", "program": "dft", "energy_above_hull_meV_per_atom": 96}, "notes_on_the_results": {"notes": ["By their coarse meshes of k-points, the list's energies can be several meV off.", "Spins are opposed in all of the Mn–Ti2 pairs at 2.59 Å and in all of the Mn–Ti1 pairs at 2.62 Å. DFT often gives a metal weak moments that the real one lacks, so this one's may not be real.", "This is the lowest state found from 64 collinear starts. The list's distances and energies, per Ti or Mn atom, are from rougher runs with fewer k-points, on the structure relaxed from parallel spins. Some spins of a parallel start turned over by themselves, so there is no relaxed parallel state to compare with."]}}